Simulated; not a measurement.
{"formula": "Y3Al", "space_group": "Pmmn", "property": "electric field gradients and quadrupole couplings", "method": {"name": "r²SCAN", "program": "dft", "known_error": "In our tests on 74 crystals, 83 quadrupole couplings of various elements lay typically 10% from the measured ones, and within 25% four times in five, though small ones can be far off."}, "notes": ["The gradients are for atoms at rest. Vzz is the tensor's principal value of largest size. A coupling is the size of eQVzz/h, for the isotope's tabulated quadrupole moment Q (Stone, IAEA, INDC(NDS)-0833, 2021). A site's number counts its element's sites in the structure's order."], "caution": "Some of these results are doubtful; see the notes after them.", "structure": {"origin_choice": 2, "cell": {"a": 5.317, "b": 6.656, "c": 6.22}, "sites": [["Y", "2a", 0.25, 0.25, 0.1213], ["Y", "4e", 0.25, 0.0062, 0.6567], ["Al", "2b", 0.25, 0.75, 0.1674]], "relaxed_in": "r²SCAN", "starting_structure": "a calculated one from the Alexandria database"}, "values": {"sites": {"Y1": {"Vzz_1e21_V_per_m2": 1.72, "asymmetry": 0.35}, "Y2": {"Vzz_1e21_V_per_m2": -2.19, "asymmetry": 0.21}, "Al": {"Vzz_1e21_V_per_m2": 1.04, "asymmetry": 0.45, "Vzz_axis": "along c", "isotope": "27Al", "quadrupole_coupling_size_MHz": 3.69, "highest_NQR_line_MHz": 1.07}}}, "ground_state": {"method": "r²SCAN", "program": "dft", "energy_above_hull_meV_per_atom": 70, "magnetic_order": "none"}, "notes_on_the_results": {"notes": ["By Löwdin's projections, Al's p orbital along the axis of Vzz holds 0.84 electrons, and the two across it 0.88 each on average. These counts move charge from anions to cations, so they compare only between sites with like neighbours, and to about 0.03 electron. In our tests an imbalance of under 0.2 electron followed the gradient poorly.", "At Y1 and Y2, a coarser mesh of k-points may change the gradient by up to a quarter, or by 0.04 × 10²¹ V/m² where it is small.", "The remaining notes are on the crystal's structure and ground state.", "Another structure of this formula, one from Alexandria in space group Immm, lies 36 meV per atom below the crystal."]}, "run_times": {"this_property": ["r²SCAN single point with electric field gradients, 2 runs (8 atoms): 12 s (864 k-points) and 18 s (1,782 k-points) on 16 vCPUs (Intel Xeon).", "r²SCAN single point (8 atoms, 420 k-points): 31 s on 4 vCPUs (Intel Xeon).", "Together these used 10 vCPU-minutes."]}}